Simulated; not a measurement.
{"formula": "GdTi0.375Sc0.625O3", "space_group": "Pnma", "property": "random alloy", "of": {"alloy": "GdTi1-xScxO3", "x": 0.625}, "method": {"name": "r²SCAN+U (U = 1.4 eV on Ti) on a special quasirandom cell of 80 atoms, at 0 K and without the entropy of mixing; the gap is HSE06's without spin–orbit coupling, from that cell's highest filled level to its lowest empty one", "program": "The DFT code, and icet 4.0 for the arrangement", "known_error": "In our tests on seven magnetic oxides of Ti or V, HSE06's gap was 0.9 to 2.2 eV wider than the measured one."}, "notes": ["The gap is that of one small arrangement, whose outermost levels may lie on a few atoms, so it can differ in a larger cell.", "r²SCAN+U can choose the wrong magnetic order for an end member, or give one to a crystal that really has none.", "The distances are means over each shared site's 6 nearest atoms."], "values": {"band_gap_eV": 2.42, "mixing_energy_meV_per_atom": 4.0, "interaction_parameter_eV_per_shared_site": 0.085, "formation_energy_eV_per_atom": -3.758, "net_spin_moment_μB_per_atom": 1.33, "mean_sizes_of_spin_moments_in_atomic_spheres_μB": {"Gd": 6.84, "Ti": 0.66}, "density_g_per_cm3": 6.8, "volume_Å3_per_atom": 12.27, "volume_above_vegards_law_percent": 0.0, "mean_nearest_neighbour_distances_Å": {"Ti–O": 2.06, "Sc–O": 2.1}}, "structure": {"cell": {"a": 5.743, "b": 7.832, "c": 5.454}, "sites": [["Gd", "4c", 0.0658, 0.25, 0.481], [{"Ti": 0.375, "Sc": 0.625}, "4a", 0, 0, 0], ["O", "4c", 0.456, 0.25, 0.6195], ["O", "8d", 0.194, 0.5607, 0.6934]], "relaxed_in": "r²SCAN+U", "starting_structure": "one between the relaxed GdTiO3 and GdScO3, both begun in the structure of GdTiO3, which is a calculated one from the Materials Project"}, "ground_state": {"method": "r²SCAN+U", "program": "dft", "energy_above_hull_meV_per_atom": 4}, "notes_on_the_results": {"notes": ["The cell's spins were started in the ferrimagnetic order that was found for GdTiO3, with its ions' orbitals filled as in the end members. Another cell, which was started in GdScO3's order, gave a mixing energy of 5.6 meV per atom, at x = 0.625. No other start was tried, so a lower state may exist, and a real alloy's spins may be disordered. The mixing energy is taken from each end member's own lowest state, which for GdScO3 is antiferromagnetic.", "Of its spins, 6 of the 6 on Ti ended against the net moment, and none had turned over.", "The structure is the supercell's average, in GdTiO3's symmetry, and the atoms lie up to 0.08 Å from its sites. A learned potential took the relaxation's first steps, and DFT finished it.", "The formation energy is relative to ferromagnetic hcp Gd, hcp Sc (ferromagnetic in r²SCAN, unlike the real metal; the moments lower that metal by about 40 meV per Sc atom), Ti's fitted energy and O₂'s fitted energy."]}, "run_times": {"this_property": ["r²SCAN+U single point, 27 runs (20 atoms, spin-polarised): from 12 s (24 k-points, light settings) to 42 s (180 k-points) on 4 vCPUs, summing to 11 min.", "r²SCAN+U single point, 18 runs (spin-polarised): from 9 s to 32 s (both of those: 20 atoms, 36 k-points, light settings) on 16 vCPUs, summing to 5.0 min.", "r²SCAN+U search for the lowest filling of the orbitals, 2 runs (20 atoms, 18 k-points, spin-polarised, light settings): 18 s to 3.8 min each on 4 vCPUs.", "r²SCAN+U relaxation, 2 runs (20 atoms, spin-polarised): 14 s (36 k-points, 6 steps) and 60 s (90 k-points, 8 steps) on 16 vCPUs.", "r²SCAN+U single point with band energies, 3 runs (20 atoms, 180 k-points, spin-polarised): from 13 s (bands at 10 k-points) to 26 s (bands at 73 k-points) on 16 vCPUs (AMD EPYC), summing to 56 s.", "The learned potential PET-OMat, first guess at the structure, which DFT may not use (20 atoms): 9 s on 4 vCPUs (AMD EPYC).", "r²SCAN single point, 11 runs (20 atoms, spin-polarised): from 20 s (36 k-points) to 31 s (36 k-points, light settings) on 4 vCPUs, summing to 4.8 min.", "r²SCAN single point, 12 runs (spin-polarised): from 14 s (40 atoms, 24 k-points, light settings) to 38 s (20 atoms, 150 k-points) on 16 vCPUs (Intel Xeon), summing to 4.7 min.", "r²SCAN relaxation (20 atoms, 36 k-points, spin-polarised, 6 steps): 20 s on 16 vCPUs (Intel Xeon).", "r²SCAN single point with band energies, 2 runs (20 atoms, 150 k-points, spin-polarised): 31 s (bands at 4 k-points) and 35 s (bands at 70 k-points) on 16 vCPUs (Intel Xeon).", "The learned potential PET-OMat, relaxations of the shaken end members, with the choice of their supercell (80 atoms): 32 s on 4 vCPUs (AMD EPYC).", "icet and the learned potential PET-OMat, search for a special quasirandom structure, and its relaxation to start DFT from (80 atoms): 34 s on 4 vCPUs (AMD EPYC).", "r²SCAN+U relaxation, 2 runs (80 atoms, 12 k-points, spin-polarised, 5 steps): 2.8 to 4.8 min each on 16 vCPUs.", "r²SCAN+U single point, 2 runs (80 atoms, 48 k-points, spin-polarised): 4.8 to 16 min each on 16 vCPUs.", "r²SCAN+U single point with band energies, 2 runs (80 atoms, 48 k-points, spin-polarised): 9.6 min (bands at 14 k-points) and 16 min (bands at 36 k-points) on 16 vCPUs (Intel Xeon).", "HSE06 single point (80 atoms, 8 k-points, spin-polarised): 7.2 min on 32 vCPUs (Intel Xeon).", "Together these used 23 vCPU-hours.", "Its runs, timed or not, include those on its pure end members."]}}